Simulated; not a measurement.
{"formula": "Ag3TaSe3S", "space_group": "R3m", "property": "piezoelectric response", "method": {"name": "r²SCAN+rVV10, from the Berry phases and stresses of strained cells, the Born charges and the vibrations at Γ, at 0 K, with the response to a field in r²SCAN", "program": "dft", "known_error": "In our tests of r²SCAN on three crystals like wurtzite, d₃₃ was 2 to 20% from the measured one, and a soft crystal's coefficients, or those whose electrons' and atoms' parts largely cancel, can be much further off."}, "notes": ["The coefficients are the independent ones of one domain, in Voigt's notation, with x along a and y in the plane of a and b. e is for a held strain, and d for a free crystal. Both change sign in the inverted crystal.", "The values leave out spin–orbit coupling.", "The remaining notes are on the crystal's structure and ground state.", "r²SCAN+rVV10 puts Cu's and Ag's filled d levels too high, so such a compound's gap is typically 0.6 to 1.1 eV too narrow, and can close."], "caution": "Some of these results are doubtful; see the notes after them.", "structure": {"cell": {"a": 8.52, "c": 10.894}, "sites": [["Ag", "9b", 0.1667, 0.8333, 0], ["Ta", "3a", 0, 0, 0.1669], ["Se", "9b", 0.1588, 0.8412, 0.2408], ["S", "3a", 0, 0, 0.9541]], "relaxed_in": "r²SCAN+rVV10", "starting_structure": "a guess, made by putting other elements into another crystal's structure, and relaxing or resizing it with learned potentials"}, "values": {"largest_longitudinal_e_C_per_m2": 0.07, "largest_longitudinal_d_pC_per_N": 5.0, "largest_shear_d_pC_per_N": 8.6, "size_of_hydrostatic_d_pC_per_N": 0.2, "largest_longitudinal_g_mV_m_per_N": 102, "largest_thickness_coupling_k2_percent": 0.3, "largest_shear_thickness_coupling_k2_percent": 0.9, "largest_clamped_film_e31f_C_per_m2": 0.08, "largest_harvesting_figure_GPa": 0.15, "e_C_per_m2": {"e15": 0.03, "e22": 0.04, "e31": 0.03, "e33": -0.07}, "d_pC_per_N": {"d15": 4.8, "d22": 3.5, "d31": 2.6, "d33": -5.0}, "elastic_constants_GPa": {"C11": 35.6, "C12": 15.2, "C13": 20.9, "C33": 35.0, "C44": 15.3, "C14": 6.6}}, "ground_state": {"method": "r²SCAN+rVV10", "program": "dft", "energy_above_hull_meV_per_atom": 37, "magnetic_order": "none"}, "notes_on_the_results": {"notes": ["The longitudinal e is largest in size along c, at −0.07 C/m². Of that, +0.05 comes from the electrons with the atoms held, and −0.12 from the atoms' shifts, to which the vibration at 381 cm⁻¹ (86% S and 13% Ta, by kinetic energy) gives −0.30.", "A plate's most nearly longitudinal thickness vibration has a coupling k² of up to 0.3%, with the plate's normal along c. Along it, the static permittivity with the cell held is 5.5, and the stiffness against stretching is 35 GPa. A shear thickness vibration's k² is up to 0.9%, with the normal along (x, y, z) = (0.00, 0.59, 0.81). Its motion is along (x, y, z) = (0.00, 0.83, −0.56), with an e of 0.05 C/m² in size and a stiffness at zero field of 6.0 GPa. The static permittivity along that normal is 5.5.", "In a film that its substrate holds in the plane, the transverse coefficient e₃₁,f, which is the charge on its faces for a stretch in the plane, is up to 0.08 C/m² in size, with the film's normal along (x, y, z) = (0.32, 0.82, 0.48). With that normal, e₃₁,f is −0.08 C/m² for a stretch along (x, y, z) = (−0.46, −0.31, 0.83), against −0.03 for one across that. Of the −0.08, +0.08 comes from the electrons with the atoms held, and −0.16 from the atoms' shifts, to which the vibration at 248 cm⁻¹ (53% Se, 27% Ta and 13% S, by kinetic energy) gives −0.18. The harvesting figure e₃₁,f²/ε is up to 0.15 GPa, with the normal along (x, y, z) = (0.32, 0.82, 0.48), where the film's relative permittivity is 5.4.", "In size, the largest longitudinal d is 5.0 pC/N, along c. The largest voltage coefficient g of a plate with electrodes on its faces, which is d over the free crystal's permittivity, both along its normal, is 102 mV m/N, along (x, y, z) = (0.00, 0.94, 0.33). The largest shear coefficient of any cut is 8.6 pC/N in size, with the field along (x, y, z) = (0.00, 0.58, 0.82), and the shear in a plane that contains the field. The hydrostatic coefficient, which is the polarisation that an equal pressure on all sides gives, is 0.2 pC/N in size. For a field along the polar axis, in whichever sense gives the larger result, the least of the three principal strain coefficients is −2.6 pC/N.", "No total e here reaches 0.1 C/m², and two programs' values can differ by 0.02 C/m², so e and the figures that follow from it are rough."]}, "run_times": {"this_property": ["r²SCAN+rVV10 finite-difference Γ-point phonons with their ground state (8 atoms, 80 k-points): 51 s on 16 vCPUs (AMD EPYC).", "r²SCAN DFPT permittivity and Born charges with their ground state (8 atoms, 80 k-points, further k-points of its own for the field's response): 20 s on 16 vCPUs (AMD EPYC).", "r²SCAN+rVV10 single point with Berry-phase polarisation, 5 runs (8 atoms, 4×4×4 k-mesh): 8 to 20 s each on 4 vCPUs (AMD EPYC), summing to 70 s.", "Together these used 24 vCPU-minutes."]}}